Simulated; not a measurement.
{"formula": "Pb2HgNpO8", "space_group": "Cmmm", "property": "relaxed structure and formation energy", "method": {"name": "r²SCAN", "program": "dft", "known_error": "On compounds of Pa to Cm in our tests, with or without rVV10, it missed over 50 measured formation enthalpies by 0.07 to 0.08 eV per atom and 147 volumes by 2.2% on average."}, "notes": ["A learned potential took the relaxation's first steps, and DFT finished it. No distortion of lower symmetry was looked for, except any that an order of spins or orbitals brings, so the crystal may be unstable against one.", "The values with spin–orbit coupling rest on a further run, with no atom moved and the spins started along c. All the others leave it out. With Pa to Cm we haven't tested the coupling's effect on the formation energy against measurement, and it can differ much between functionals and between programs.", "The hull is built from a list of measured and predicted phases of these elements, in the same method. Most of those were relaxed by a learned potential and then loosely by DFT, which in a few left the potential's cell as it was.", "In our tests the cohesive energies of Th to Cm missed by up to 1 eV per atom.", "Without spin–orbit coupling, which lowers free atoms of Tl, Pb, Bi and Po, the cohesive energy is too high.", "A label such as O1 counts that element's sites, in the structure's order.", "Our list of phases has no other structure of this formula, so none was compared.", "A partly filled 5f shell has several states in r²SCAN, and a calculation can end in one that is up to 0.1 eV per atom above the lowest, with another gap and another ranking of the magnetic orders.", "The moments on neptunium are the spins alone, without the orbital moment, which opposes the spin and is usually as large or larger. The real moments on neptunium, and their order, may be quite different, or they may vanish.", "Neptunium has no stable isotope, so this crystal is radioactive.", "Its gap is called direct or indirect in the zone of the magnetic cell, which is twice as large as the crystal's primitive cell and folds its bands. r²SCAN puts the filled 5f levels of neptunium too high and the empty ones too low, so the real gap may be much wider than r²SCAN's, as it was by 1.5 to 2 eV in our tests of three dioxides.", "With spin–orbit coupling a gap in r²SCAN is usually too narrow, so it needn't be nearer the real one than the gap without.", "r²SCAN can choose the wrong magnetic order, or give one to a crystal that really has none."], "caution": "Some of these results are doubtful; see the notes after them.", "structure": {"cell": {"a": 7.173, "b": 7.235, "c": 6.738}, "sites": [["Pb", "4k", 0, 0, 0.2489], ["Hg", "2b", 0.5, 0, 0], ["Np", "2c", 0.5, 0, 0.5], ["O", "4g", 0.1901, 0, 0], ["O", "4h", 0.1944, 0, 0.5], ["O", "8n", 0, 0.3043, 0.2882]], "relaxed_in": "r²SCAN", "before_relaxation": {"source": "a calculated one from the Alexandria database", "space_group": "Cmmm", "cell": {"a": 7.117, "b": 7.404, "c": 7.129}, "sites": [["Pb", "4k", 0, 0, 0.2497], ["Hg", "2b", 0.5, 0, 0], ["Np", "2c", 0.5, 0, 0.5], ["O", "4g", 0.1948, 0, 0], ["O", "4h", 0.1981, 0, 0.5], ["O", "8n", 0, 0.3135, 0.3017]]}}, "values": {"formation_energy_eV_per_atom": -1.492, "energy_above_hull_meV_per_atom": 73, "cohesive_energy_eV_per_atom": 4.26, "band_gap_eV": 0.9, "gap_is_direct": false, "least_direct_gap_eV": 0.95, "density_g_per_cm3": 9.31, "volume_Å3_per_atom": 14.57, "magnetic_order": "antiferromagnetic", "kind_of_order_is_decided_in_this_method": false, "net_moment_μB_per_formula_unit": 0.0, "formation_energy_with_spin_orbit_eV_per_atom": -1.469, "band_gap_with_spin_orbit_eV": 0.75, "dimensions_of_bonding": 3, "is_polar": false, "nearest_neighbours_Å": {"Np–O": 2.01, "Pb–O": 2.16, "Hg–O": 2.22}, "neighbours": {"Pb": "6 O (2 at 2.16, 2 at 2.19 and 2 at 2.22 Å) [PbO₆ octahedron, angles 78 to 101°]", "Hg": "6 O (2 at 2.22 and 4 at 2.40 Å) [HgO₆ octahedron, angles 72 to 108°]", "Np": "6 O (4 at 2.01 and 2 at 2.19 Å) [NpO₆ octahedron]", "O1": "2 Pb at 2.16 Å and 1 Hg at 2.22 Å", "O2": "1 Np at 2.19 Å and 2 Pb at 2.19 Å", "O3": "1 Np at 2.01 Å, 1 Pb at 2.22 Å and 1 Hg at 2.40 Å"}, "shortest_distances_of_other_pairs_Å": {"Pb–Pb": 3.35, "Hg–Np": 3.37, "Pb–Hg": 3.96, "Pb–Np": 3.97}, "lowest_mixture_of_other_formulas": [{"formula": "PbNpO4", "space_group": "Pbcm", "share_of_atoms": 0.5, "formation_energy_eV_per_atom": -2.509, "structure_is_by_analogy": true}, {"formula": "PbO2", "space_group": "P4_2/mnm", "share_of_atoms": 0.25, "formation_energy_eV_per_atom": -0.964, "structure_is_from": "the Materials Project"}, {"formula": "HgO", "space_group": "Pnma", "share_of_atoms": 0.167, "formation_energy_eV_per_atom": -0.403, "structure_is_from": "the Materials Project"}, {"formula": "O2", "space_group": "C2/m", "share_of_atoms": 0.083, "formation_energy_eV_per_atom": -0.028, "structure_is_from": "the Materials Project"}], "energy_above_that_mixture_meV_per_atom": 73}, "notes_on_the_results": {"notes": ["The lowest orders that were compared lie within 1 meV per magnetic atom of each other, so in this method the crystal would order only below about 10 K, if at all, unless other pairs of spins couple more strongly.", "Through its 6 O, Pb shares edges with 2 Pb, and corners with 4 Hg and 4 Np. Through its 6 O, Hg shares edges with 2 Np, and corners with 8 Pb. Through its 6 O, Np shares edges with 2 Hg, and corners with 8 Pb.", "The formation energy is relative to fcc Pb, solid Hg, α-Np and O₂ molecules.", "The magnetic order is undecided, since the lowest states are too close to rank with confidence.", "The gap depends on the order: in r²SCAN and on the same k-points, another state, with a net moment of 1.0 μB per formula unit, has a gap that is 0.06 eV narrower.", "Spin–orbit coupling changes the gap by at most a third, and on average narrows the direct gaps by under a third of the least one, so the bands are taken not to be inverted by it."]}, "run_times": {"relaxation_and_ground_state": ["The learned potential PET-OMat, first guess at the structure, which DFT may not use (12 atoms): 7 s on 4 vCPUs (AMD EPYC).", "r²SCAN single point, 8 runs (12 atoms): from 43 s (150 k-points, light settings) to 1.8 min (500 k-points) on 4 vCPUs (Intel Xeon), summing to 9.6 min.", "r²SCAN single point, 14 runs (spin-polarised): from 19 s to 94 s (both of those: 24 atoms, 96 k-points, light settings) on 16 vCPUs (Intel Xeon), summing to 10 min.", "r²SCAN relaxation, 2 runs (12 atoms, 216 k-points): 48 s (8 steps) and 89 s (spin-polarised, 9 steps) on 16 vCPUs (Intel Xeon).", "r²SCAN single point with band energies, 3 runs (24 atoms, spin-polarised): from 36 s (36 k-points, bands at 13 k-points) to 2.5 min (108 k-points, bands at 126 k-points) on 16 vCPUs (Intel Xeon), summing to 4.8 min.", "r²SCAN+SOC single point with band energies, 2 runs (24 atoms, 36 k-points): 3.9 min (bands at 13 k-points) and 41 min (with a search for the band edges over many further k-points) on 16 vCPUs (Intel Xeon).", "Together these used 17 vCPU-hours."]}}